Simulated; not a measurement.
{"formula": "YPd2", "space_group": "Cmcm", "property": "optical response and colour of a metal", "method": {"name": "r²SCAN", "program": "dft", "known_error": "In our tests on 21 metals, its reflectance near 633 nm missed the measured one by 4 percentage points in the median, but by 19 to 28 in copper, TiN and AuAl₂, and in an earlier test by 38 in VN."}, "notes": ["The spectrum is that of independent particles, without local fields or spin–orbit coupling. The free electrons' damping isn't calculated, but taken as 0.1 eV. The transitions between bands are smeared by 0.1 eV, and their lifetimes, which would smooth peaks and dips, are left out.", "A reflectance is a flat surface's at normal incidence, and the colour is that of its mirror reflection in daylight. They and ε are means over polarisations. The film is free-standing and has that mean ε, and the sunlight is AM1.5G. The sphere is far smaller than the wavelength, and a value for a range is a mean over photon energy.", "The lowest plasmon is taken as the first energy at which ε₁ rises through zero with an ε₂ under 2, or under 5 if that zero is sharp. The strongest peak of energy loss can lie far higher. Over 8 eV ε₁ often grazes zero, so the plasmon can be many eV wide, and another zero could have counted. Its energy hasn't been tested against measurement."], "structure": {"cell": {"a": 3.883, "b": 13.5, "c": 4.297}, "sites": [["Y", "4c", 0, 0.1033, 0.25], ["Pd", "4c", 0, 0.4205, 0.25], ["Pd", "4c", 0, 0.7554, 0.25]], "relaxed_in": "r²SCAN", "starting_structure": "a calculated one from the Alexandria database"}, "values": {"unscreened_plasma_energy_of_free_electrons_eV": 4.35, "least_unscreened_plasma_energy_over_polarisations_eV": 4.02, "polarisation_of_plasmon_and_onset": "along c", "lowest_plasmon_eV": 10.07, "interband_onset_eV": null, "reflectance_percent": {"450 nm": 44, "550 nm": 47, "633 nm": 44, "650 nm": 44}, "permittivity_at_633_nm": {"ε1": 5.4, "ε2": 14}, "interband_ε2": {"0.5 eV": 19, "0.75 eV": 21, "1 eV": 22, "1.25 eV": 17, "1.5 eV": 16, "2 eV": 14, "3 eV": 12, "5 eV": 9.8}, "colour_CIELAB": {"L*": 74, "a*": -2, "b*": 2, "C*": 3}, "sunlight_absorbed_by_an_opaque_piece_percent": 49, "daylight_through_a_10_nm_film_percent": 28, "width_of_hyperbolic_range_eV": 0.0, "absorption_of_a_small_sphere_in_water_um2_per_um3": {"400 to 700 nm": 16, "700 to 1350 nm": 7.3}, "mean_interband_ε2_from_800_to_2500_nm": 19}, "ground_state": {"method": "r²SCAN", "program": "dft", "energy_above_hull_meV_per_atom": 68, "magnetic_order": "none"}, "notes_on_the_results": {"notes": ["The free electrons' plasma energy is 4.35 eV (4.2 along a, 4.0 along b and 4.8 along c). The plasmon is given for light polarised along c, where the crystal conducts best. That polarisation's ε₁ first rises through zero at 0.82 eV, but with an ε₂ of 24 that is too damped to count as a plasmon. The lowest zero that is sharp, or has little loss, is the plasmon at 10.07 eV.", "Up to 8 eV, the mean ε₂ of the transitions between bands has a local peak of 23 at 0.9 eV. For light polarised along c, the ε₂ of the transitions between bands is already over 1 at 0.3 eV, the lowest energy that is looked at, so no onset is given. A clear window, in which it stays under 1 just above the plasmon, is looked for only where the plasmon lies under 5 eV.", "At 633 nm, by axis, ε is 8.6 + 13i along a, −0.27 + 13i along b and 7.9 + 16i along c. Depending on the polarisation, it reflects 41% along a, 47% along b and 44% along c, a contrast of 6 points.", "The absorption of a small sphere of it in water has no strong, clear peak between 0.5 and 5 eV, but rises to 49 μm² per μm³ by 5 eV. The sphere's plasmon needs ε₁ near −3.5 and a small ε₂.", "From 0.96 eV to 1.98 eV, ε₁ is negative for one polarisation and positive for another, and that is the widest of several such stretches. But to count as hyperbolic it has to be larger in size than ε₂ in both, and no such range is 0.05 eV wide. Within that stretch it comes nearest at 1.12 eV, where ε is 7.4 + 17i along a, −5.4 + 23i along b and −10 + 21i along c."]}, "run_times": {"this_property": ["r²SCAN single point with independent-particle optics (6 atoms, 576 k-points, 113 bands, k·p interpolation between the k-points): 4.8 min on 4 vCPUs (Intel Xeon)."]}}